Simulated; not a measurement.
{"formula": "PbSiO3", "space_group": "P2/c", "property": "relaxed structure and ground state", "method": {"name": "vdW-DF3-opt2", "program": "VASP 6.6.1", "in_general": "The crystal is relaxed with density functional theory in VASP, a plane-wave PAW code, using vdW-DF3-opt2, a nonlocal van der Waals functional, with spin. DFT starts from a learned potential's guess (PET-MAD or PET-OMat) where that lies near the starting structure, and from the starting structure too where the guess goes far. A few collinear magnetic orders are tried wherever a moment survives, and the relaxation keeps the starting symmetry unless such an order lowers it. All this is at 0 K, for perfectly ordered crystals, without zero-point energy, spin–orbit coupling or a Hubbard U. VASP gives the energies, forces and stresses, and our own optimiser moves the atoms and the cell, with the stress corrected for the finite cutoff.", "caveats": ["Spin–orbit coupling, which is left out, may narrow this gap. In our tests on 186 insulators with lead, pooled over methods from PBE and r²SCAN to hybrids and G₀W₀, it took 0.3 eV off the gap in the median, and up to 1.4."]}, "values": {"volume_Å3_per_atom": 14.92, "density_g_per_cm3": 6.3, "formation_energy_eV_per_atom": -2.301, "band_gap_eV": 2.99, "least_direct_gap_eV": 3.04, "magnetic_order": "none"}, "structure": {"cell": {"a": 11.213, "b": 7.05, "c": 13.009, "beta": 119.45}, "sites": [["Pb", "4g", 0.1276, 0.4329, 0.1732], ["Pb", "4g", 0.1951, 0.198, 0.9023], ["Pb", "4g", 0.441, 0.1152, 0.3506], ["Si", "4g", 0.1378, 0.0935, 0.6107], ["Si", "4g", 0.2494, 0.3187, 0.4645], ["Si", "4g", 0.4635, 0.375, 0.8464], ["O", "2a", 0, 0, 0], ["O", "2f", 0.5, 0.7287, 0.25], ["O", "4g", 0.0953, 0.2128, 0.6963], ["O", "4g", 0.1378, 0.4504, 0.3566], ["O", "4g", 0.1843, 0.2666, 0.5508], ["O", "4g", 0.2458, 0.0776, 0.1698], ["O", "4g", 0.2857, 0.1261, 0.4177], ["O", "4g", 0.3634, 0.4438, 0.2892], ["O", "4g", 0.3868, 0.45, 0.5443], ["O", "4g", 0.4008, 0.2106, 0.8941]], "relaxed_in": "vdW-DF3-opt2", "starting_structure": "a measured one from the Crystallography Open Database", "before_relaxation": {"space_group": "P2/c", "cell": {"a": 11.23, "b": 7.08, "c": 12.951, "beta": 119.57}, "sites": [["Pb", "4g", 0.1292, 0.4333, 0.1739], ["Pb", "4g", 0.199, 0.1959, 0.9001], ["Pb", "4g", 0.4373, 0.1143, 0.3469], ["Si", "4g", 0.1378, 0.093, 0.6086], ["Si", "4g", 0.2494, 0.3176, 0.4616], ["Si", "4g", 0.4641, 0.3746, 0.8461], ["O", "2a", 0, 0, 0], ["O", "2f", 0.5, 0.7249, 0.25], ["O", "4g", 0.1005, 0.2065, 0.6964], ["O", "4g", 0.1399, 0.4503, 0.3538], ["O", "4g", 0.1842, 0.2542, 0.5424], ["O", "4g", 0.2501, 0.0735, 0.171], ["O", "4g", 0.289, 0.1272, 0.4159], ["O", "4g", 0.3626, 0.4442, 0.2868], ["O", "4g", 0.3838, 0.4403, 0.5419], ["O", "4g", 0.3999, 0.2125, 0.8929]]}}, "measured": ["Measured at an unlisted temperature: a = 11.230 Å, b = 7.080 Å, c = 12.951 Å and β = 119.57° (Boucher and Peacor, Zeitschrift für Kristallographie 126, 98, 1968; COD 9008141). The relaxed volume is the same. In the measured cell, the relaxed fractional coordinates put every atom within 0.14 Å of its measured place."], "notes_on_the_results": {"notes": ["Relaxed PbSiO₃: space group P2/c, 60 atoms in the primitive cell, 14.92 Å³ per atom, 6.30 g/cm³", "Neighbours: Pb1 has 6 O at 2.31 to 2.90 Å [2 more O at 3.48 to 3.52 Å]. Pb2 has 5 O at 2.34 to 2.85 Å [1 more O at 3.21 Å]. Pb3 has 5 O (4 at 2.30 to 2.47 and 1 at 2.97 Å) [1 more O at 3.23 Å]. Si1, Si2 and Si3 have 4 O at 1.61 to 1.67 Å [SiO₄ tetrahedron, angles 102 to 117°]. O1 has 2 Si at 1.65 Å (180° apart). O2 and O9 have 2 Si at 1.65 to 1.67 Å (127 to 128° apart). O3 and O4 have 1 Si at 1.63 to 1.64 Å and 3 Pb at 2.34 to 2.85 Å. O5 has 2 Si at 1.65 and 1.66 Å (146° apart) and 1 Pb at 2.90 Å. O6 has 1 Si at 1.61 Å and 2 Pb at 2.31 and 2.84 Å. O7 and O8 have 1 Si at 1.62 Å and 2 Pb at 2.30 to 2.47 Å. O10 has 1 Si at 1.63 Å and 3 Pb (1 at 2.36, 1 at 2.46 and 1 at 2.97 Å). The shortest Si–Si distance is 2.96 Å, Pb–Si 3.43 Å and Pb–Pb 3.46 Å.", "Formation energy: −2.301 eV per atom, from fcc Pb (space group Fm-3m), Si (space group Fd-3m) and O₂ molecules.", "Magnetism: no moments survive from a start with parallel spins.", "Band gap (vdW-DF3-opt2): 2.99 eV, indirect, from a point near k = (0.03, 0.5, −0.45) to the zone-boundary point k = (0, 0.5, 0). At their nearest, the two edges' k-points lie 0.24 Å⁻¹ apart. The least direct gap is 3.04 eV, at the zone-boundary point k = (0, 0.5, 0). Spin–orbit coupling, which is left out, may narrow this gap. In our tests on 186 insulators with lead, pooled over methods from PBE and r²SCAN to hybrids and G₀W₀, it took 0.3 eV off the gap in the median, and up to 1.4. Here k is in the reciprocal axes of the conventional cell."]}, "run_times": {"this_calculation": ["The learned potential PET-MAD, first guess at the structure, which DFT may not use (60 atoms): 14 s on 4 vCPUs (Intel Xeon).", "VASP, vdW-DF3-opt2 single point, 2 runs (60 atoms): 7.0 min (9 k-points, spin-polarised, light settings) and 13 min (24 k-points) on 32 vCPUs.", "The learned potential PET-OMat, finite-difference Hessian to precondition DFT's relaxation (60 atoms): 16 s on 4 vCPUs (AMD EPYC).", "VASP, vdW-DF3-opt2 relaxation (60 atoms, 9 k-points, 4 steps): 19 min on 32 vCPUs (AMD EPYC).", "VASP, vdW-DF3-opt2 single point with band energies (60 atoms, 12 k-points, bands at 122 k-points): 83 min on 32 vCPUs (Intel Xeon).", "Together these used 65 vCPU-hours."]}}